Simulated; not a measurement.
{"formula": "C24H32N2O4", "space_group": "P-1", "property": "refractive index and optical absorption", "method": {"name": "r²SCAN+rVV10 by independent particles, moved to HSE06's gap, without excitons, local fields, phonons or spin–orbit coupling", "program": "dft", "known_error": "In our tests on three crystals of molecules or rare-gas atoms the refractive index was 6 to 9% too high, partly because their relaxed cells are denser than the measured ones."}, "notes": ["Local fields, which are strong in a molecule or a molecular ion, would lower the index most along its bonds, and can halve the birefringence, though they hardly changed a carbonate's.", "The onsets rest on HSE06's gap, which is too narrow in such crystals, and leave out excitons, which lower a real edge and so take back much of that error, or reverse it. In our two tests, that gap lay 0.3 and 0.4 eV above the measured edge of absorption.", "Coordinates of k are in the reciprocal axes of the conventional cell."], "caution": "The crystal's structure or ground state is in some doubt; see the notes after the results.", "structure": {"cell": {"a": 6.045, "b": 9.158, "c": 9.199, "alpha": 84.19, "beta": 87.05, "gamma": 87.17}, "sites": [["C", "2i", 0.0196, 0.009, 0.0801], ["C", "2i", 0.0637, 0.2294, 0.7878], ["C", "2i", 0.1637, 0.3987, 0.3744], ["C", "2i", 0.2516, 0.3994, 0.1076], ["C", "2i", 0.2781, 0.0943, 0.3728], ["C", "2i", 0.3369, 0.9354, 0.3949], ["C", "2i", 0.332, 0.0281, 0.7665], ["C", "2i", 0.3402, 0.3539, 0.2603], ["C", "2i", 0.3959, 0.1891, 0.2818], ["C", "2i", 0.4173, 0.8718, 0.8074], ["C", "2i", 0.4514, 0.5615, 0.72], ["C", "2i", 0.4648, 0.119, 0.6754], ["H", "2i", -0.0042, 0.8759, 0.9012], ["H", "2i", 0.0079, 0.345, 0.368], ["H", "2i", 0.0914, 0.7495, 0.1511], ["H", "2i", 0.0361, 0.2505, 0.671], ["H", "2i", 0.0913, 0.3522, 0.097], ["H", "2i", 0.1866, 0.9665, 0.1046], ["H", "2i", 0.1284, 0.1276, 0.4334], ["H", "2i", 0.1306, 0.5174, 0.3576], ["H", "2i", 0.187, 0.303, 0.8176], ["H", "2i", 0.2273, 0.519, 0.0918], ["H", "2i", 0.2215, 0.3738, 0.485], ["H", "2i", 0.3224, 0.5792, 0.8043], ["H", "2i", 0.3673, 0.3658, 0.0214], ["H", "2i", 0.3843, 0.5946, 0.613], ["H", "2i", 0.42, 0.2337, 0.6479], ["H", "2i", 0.4981, 0.4442, 0.7268], ["O", "2i", 0.2172, 0.8536, 0.4781], ["O", "2i", 0.34, 0.8014, 0.9171], ["N", "2i", 0.1344, 0.0761, 0.8231]], "relaxed_in": "r²SCAN+rVV10", "starting_structure": "a measured one from the Crystallography Open Database"}, "values": {"refractive_index_at_long_wavelengths": 1.86, "electronic_permittivity": 3.54, "refractive_index_at_589_nm": 2.24, "refractive_index_at_589_nm_by_polarisation": {"at 30° from a": 1.71, "at 20° from b": 1.8, "at 39° from c": 3.11}, "birefringence_at_long_wavelengths": 0.619, "birefringence_at_589_nm": 1.392, "abbe_number": null, "onset_of_direct_absorption_at_1_per_μm_eV": 1.89, "onset_above_band_gap_eV": 0.08, "onset_of_direct_absorption_at_10_per_μm_eV": 2.02, "direct_absorption_at_589_nm_per_μm": 17, "efficiency_of_an_ideal_solar_cell_0.5_μm_thick_by_direct_absorption_percent": 22.5}, "ground_state": {"method": "r²SCAN+rVV10", "program": "dft", "energy_above_hull_meV_per_atom": 179, "magnetic_order": "none"}, "notes_on_the_results": {"notes": ["Every transition is moved up by 0.70 eV, which makes the least direct gap 1.88 eV, as in HSE06. The band gap in HSE06 is 1.81 eV, and without phonons nothing is absorbed between the two.", "The transition across r²SCAN+rVV10's least direct gap, at the zone-boundary point k = (0.5, 0.5, 0.5), is forbidden or nearly so: its Kane energy 2|p|²/m is under 0.01 eV. The first transition at that point whose mean Kane energy is 1 eV or more lies 2.02 eV higher.", "Some polarisation reaches 1 per μm at 1.88 eV, and each has done so by 4.71 eV. But they don't all reach it at once until 5.07 eV.", "Up to 9 eV, the mean ε₂, smoothed by 0.1 eV, has 5 peaks, of which the lowest in energy and the most prominent are 3.2 at 2.1 eV, 3.5 at 3.9 eV, 1.9 at 5.4 eV and 1.2 at 7.2 eV.", "Light of 589 nm lies above the direct gap, so the index there is the real part of a complex one, which we haven't tested and which can change fast with the wavelength. The mean index doesn't rise from 656 nm to 486, where it is 2.35 and 1.77, so it has no Abbe number.", "The mean indices, the absorption, its onsets and the efficiency are from n and k averaged over the three principal polarisations, whose permittivities are the eigenvalues of the complex tensor. The electronic permittivity is the mean of those eigenvalues in the static limit, and so needn't be the mean index squared. At 589 nm the three polarisations have indices of 1.71, 1.81 and 3.21, and coefficients 4πk/λ of 1.9, 0.31 and 50 per μm. The principal polarisations aren't all linear here, so their indices differ from those of linear ones, which give the birefringence. The onsets that are given for single polarisations are for linear ones, which needn't be these. Where the polarisations differ much, a real film or powder can be far from their mean, depending on its grains' size and orientation.", "Sunlight (AM1.5G) offers 19.4 mA/cm² above the band gap of 1.81 eV, of which a film 500 nm thick on a mirror, with no reflection at its front, absorbs 16.3 by direct transitions. With only the radiative loss of a perfect absorber with that gap, a film's efficiency would be 22.5%.", "At photon energies where a polarisation has a negative ε₁ and an ε₂ under 0.05, it reflects light and hardly absorbs it, so its k counts as zero in the absorption, the onsets and the efficiency.", "The remaining notes are on the crystal's structure and ground state.", "Its volume ends 9% smaller than in the measured structure from which it began. The calculation leaves out thermal and zero-point expansion.", "In our tests on crystals of molecules, so narrow a gap in r²SCAN+rVV10 was typically 25 to 40% narrower than HSE06's, which may itself be too narrow."]}, "run_times": {"this_property": ["HSE06 single point with band energies (62 atoms, 32 k-points, bands at 4 k-points): 46 s on 32 vCPUs (AMD EPYC).", "r²SCAN+rVV10 single point with independent-particle optics (62 atoms, 36 k-points, 18-point k-mesh for the optics, 215 bands, k·p interpolation between the k-points): 49 s on 16 vCPUs (AMD EPYC).", "r²SCAN+rVV10 single point with independent-particle optics (62 atoms, 36 k-points, 1 k-point for the optics, 72 empty bands): 33 s on 16 vCPUs (AMD EPYC).", "Together these used 46 vCPU-minutes."]}}